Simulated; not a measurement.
{"formula": "Mg3CrN3", "space_group": "Cmcm", "property": "magnetic ordering temperature, exchange couplings and magnons", "method": {"name": "r²SCAN fit to collinear orders' energies, with a classical Monte Carlo", "program": "The DFT code and UppASD 6.0.2", "known_error": "On insulators in our tests, it came within a quarter of the measured ordering temperature for 8 of 17, and was mostly too high."}, "notes": ["The couplings are from the energies of collinear orders, with the relaxed crystal held. 16 runs were made, in cells of up to 28 atoms. The k-meshes have 60 to 120 points.", "The magnons are from linear spin-wave theory without anisotropy.", "The Curie–Weiss temperature is much rougher than an ordering temperature, and can have the wrong sign where couplings compete.", "A coupling's neighbours are the number of such pairs that an atom of its first site has, on average.", "With the same couplings, quantum spins S would have mean-field and Curie–Weiss temperatures (S + 1)/S times as large as these classical ones.", "For Cr, Mn, Fe and Ni, r²SCAN's couplings are about 1.2 to 2.2 times too strong (judging by Alaei et al., arXiv:2504.15764). Classical spins order too low, which partly hides that in the temperature.", "The remaining notes are on the crystal's structure and ground state.", "r²SCAN can choose the wrong magnetic order, or give one to a crystal that really has none."], "caution": "The crystal's structure or ground state is in some doubt; see the notes after the results.", "values": {"neel_temperature_K": 14, "mean_field_temperature_K": 37, "curie_weiss_temperature_K": -35, "model_keeps_the_order": true, "magnon_bandwidth_meV": 19, "fastest_magnon_speed_km_per_s": 6.4, "slowest_magnon_speed_km_per_s": 2.0, "mean_spins_with_what_they_induce_μB": {"Cr": 1.0}, "chief_couplings": [{"pair": "Cr–Cr", "distance_Å": 4.2, "neighbours": 2, "spins": "opposed", "J_meV": -0.24}, {"pair": "Cr–Cr", "distance_Å": 4.62, "neighbours": 4, "spins": "parallel", "J_meV": 0.07}, {"pair": "Cr–Cr", "distance_Å": 6.16, "neighbours": 4, "spins": "opposed", "J_meV": -0.08}, {"pair": "Cr–Cr", "distance_Å": 6.36, "neighbours": 2, "spins": "opposed", "J_meV": -4.45}, {"pair": "Cr–Cr", "distance_Å": 7.55, "neighbours": 8, "spins": "opposed", "J_meV": 0.04}]}, "structure": {"cell": {"a": 7.782, "b": 9.558, "c": 4.365}, "sites": [["Mg", "4c", 0, 0.1046, 0.25], ["Mg", "8g", 0.2251, 0.387, 0.25], ["Cr", "4c", 0, 0.6875, 0.25], ["N", "4c", 0, 0.8793, 0.25], ["N", "8g", 0.2066, 0.6167, 0.25]], "relaxed_in": "r²SCAN", "starting_structure": "a guess, made by putting other elements into another crystal's structure, and relaxing or resizing it with learned potentials"}, "ground_state": {"method": "r²SCAN", "program": "dft", "energy_above_hull_meV_per_atom": 88, "magnetic_order": "antiferromagnetic"}, "notes_on_the_results": {"notes": ["They are fitted to E = −Σ J e·e over pairs of unit vectors, so a positive J favours parallel spins. There are 7 couplings, out to 7.8 Å, which take in those of longer bonds. Of the couplings, 2 are too small to tell from none, and taken as none. The fit has no separate term for 2 bonds within that reach, the shortest at 7.47 Å, so their couplings are either missing or taken in by others. The fit misses the energies by 0.03 meV per spin, where those energies span 9.7 meV per spin.", "All of one atom's couplings add up to: Cr +9.67 meV. In such a sum each counts as positive where it favours this order. In the model, parallel spins lie 9.4 meV per spin above this order, with the structure held.", "In the model this order is stable against every small turn, so no spiral, canting or other order lies lower.", "The remaining notes are on the crystal's structure and ground state.", "Learned potentials relaxed some other structures of this formula and put them higher, and DFT didn't calculate them, so one may still be lower.", "Without a U, the gap in r²SCAN of a compound with moments on an open d shell can be several times too narrow."]}, "run_times": {"this_property": ["r²SCAN single point, 14 runs (28 atoms, spin-polarised): from 9 s (60 k-points) to 18 s (4×4×4 k-mesh) on 16 vCPUs (AMD EPYC), summing to 3.0 min.", "r²SCAN single point, 2 runs (14 atoms, 120 k-points, spin-polarised): 11 to 22 s each on 4 vCPUs (AMD EPYC).", "UppASD, classical Heisenberg Monte Carlo temperature scan with the model's ground state and spin waves (4 spins and 40 couplings per cell, supercells of some thousands of spins): 24 s on 16 vCPUs (AMD EPYC).", "Together these used 56 vCPU-minutes."]}}